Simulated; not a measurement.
{"series": "Ions by the loss of H from Mo(EtCp)ₙH, in the gas", "what_changes": "the number of EtCp ligands, n", "about": "These values are gathered from the members' own records, and the series may have further members that aren't given here. A pair of members is compared in the methods that have both. The methods disagree on it if two put it in opposite orders, each by more than any stated margin, and it's otherwise too close to tell if one is within that margin. Signs are counted likewise. A percentage is null where the mean size is within the margin. Agreement between methods doesn't show that they're right.", "quantities": [{"quantity": "the threshold at 0 K of dissociative attachment, with the electron on what is lost, in eV", "methods_and_checks": ["A threshold is the least energy that an electron has to bring for the parts at rest, with no barrier or resonance calculated, and a negative one means that the step gives out energy. Single points in PySCF, in a triple-zeta basis with diffuse functions (quadruple zeta for CCSD(T)), on ωB97X-D3(BJ) structures, with a shared spin–orbit shift and, unless the value is vertical, zero-point energy. A member may never have been made. Each ion has the lowest form that any start reached. Other isomers weren't searched for, and may lie lower. Thresholds of attachment aren't checked against measurements."], "members": [{"member": "e⁻ + MoH → Mo + H⁻", "ωB97M-V": 1.6, "PBE0-D3(BJ)": 1.67, "r²SCAN-D4": 1.62, "B2GP-PLYP-D3(BJ)": 1.81, "CCSD(T)": 1.6}, {"member": "e⁻ + Mo(EtCp)2H → Mo(EtCp)2 + H⁻", "ωB97M-V": 1.88, "PBE0-D3(BJ)": 1.99, "r²SCAN-D4": 1.99, "B2GP-PLYP-D3(BJ)": 2.21}], "agreement": {"margin": 0.05, "all methods": {"on_each_member's_sign": {"agree": 2, "disagree": 0}, "on_each_pair's_order": {"agree": 1, "disagree": 0}}, "PBE0-D3(BJ) against ωB97M-V": {"on_each_member's_sign": {"agree": 2, "disagree": 0}, "on_each_pair's_order": {"agree": 1, "disagree": 0}, "mean_difference": 0.09, "mean_absolute_difference_as_percent_of_the_mean_size": 5.2, "mean_absolute_difference_in_changes_between_members_as_percent_of_their_mean_size": 14.3}, "r²SCAN-D4 against ωB97M-V": {"on_each_member's_sign": {"agree": 2, "disagree": 0}, "on_each_pair's_order": {"agree": 1, "disagree": 0}, "mean_difference": 0.065, "mean_absolute_difference_as_percent_of_the_mean_size": 3.7, "mean_absolute_difference_in_changes_between_members_as_percent_of_their_mean_size": 32.1}, "B2GP-PLYP-D3(BJ) against ωB97M-V": {"on_each_member's_sign": {"agree": 2, "disagree": 0}, "on_each_pair's_order": {"agree": 1, "disagree": 0}, "mean_difference": 0.27, "mean_absolute_difference_as_percent_of_the_mean_size": 15.5, "mean_absolute_difference_in_changes_between_members_as_percent_of_their_mean_size": 42.9}}}, {"quantity": "the threshold at 0 K of dissociative ionisation, in eV", "methods_and_checks": ["A threshold is the least energy that an electron has to bring for the parts at rest, with no barrier or resonance calculated, and a negative one means that the step gives out energy. Single points in PySCF, in a triple-zeta basis with diffuse functions (quadruple zeta for CCSD(T)), on ωB97X-D3(BJ) structures, with a shared spin–orbit shift and, unless the value is vertical, zero-point energy. A member may never have been made. Each ion has the lowest form that any start reached. Other isomers weren't searched for, and may lie lower. The check that follows covers only the members that are marked as within it. On 16 measured thresholds of dissociative ionisation (of halomethanes, three hydrides and three carbonyls), ωB97M-V is off by a mean of 0.25 eV (2.1%), which passes the limit of 3% that was set beforehand, as do its trends."], "members": [{"member": "e⁻ + MoH → Mo⁺ + H + 2 e⁻", "ωB97M-V": 9.28, "PBE0-D3(BJ)": 9.45, "r²SCAN-D4": 9.78, "B2GP-PLYP-D3(BJ)": 9.29, "CCSD(T)": 9.41}, {"member": "e⁻ + Mo(EtCp)2H → Mo(EtCp)2⁺ + H + 2 e⁻", "ωB97M-V": 8.29, "PBE0-D3(BJ)": 8.17, "r²SCAN-D4": 8.3, "B2GP-PLYP-D3(BJ)": 8.42}], "agreement": {"margin": 0.05, "all methods": {"on_each_member's_sign": {"agree": 2, "disagree": 0}, "on_each_pair's_order": {"agree": 1, "disagree": 0}}, "PBE0-D3(BJ) against ωB97M-V": {"on_each_member's_sign": {"agree": 2, "disagree": 0}, "on_each_pair's_order": {"agree": 1, "disagree": 0}, "mean_difference": 0.025, "mean_absolute_difference_as_percent_of_the_mean_size": 1.7, "mean_absolute_difference_in_changes_between_members_as_percent_of_their_mean_size": 29.3}, "r²SCAN-D4 against ωB97M-V": {"on_each_member's_sign": {"agree": 2, "disagree": 0}, "on_each_pair's_order": {"agree": 1, "disagree": 0}, "mean_difference": 0.255, "mean_absolute_difference_as_percent_of_the_mean_size": 2.9, "mean_absolute_difference_in_changes_between_members_as_percent_of_their_mean_size": 49.5}, "B2GP-PLYP-D3(BJ) against ωB97M-V": {"on_each_member's_sign": {"agree": 2, "disagree": 0}, "on_each_pair's_order": {"agree": 1, "disagree": 0}, "mean_difference": 0.07, "mean_absolute_difference_as_percent_of_the_mean_size": 0.8, "mean_absolute_difference_in_changes_between_members_as_percent_of_their_mean_size": 12.1}}}, {"quantity": "the threshold at 0 K of dissociative attachment, with the electron on what remains, in eV", "methods_and_checks": ["A threshold is the least energy that an electron has to bring for the parts at rest, with no barrier or resonance calculated, and a negative one means that the step gives out energy. Single points in PySCF, in a triple-zeta basis with diffuse functions (quadruple zeta for CCSD(T)), on ωB97X-D3(BJ) structures, with a shared spin–orbit shift and, unless the value is vertical, zero-point energy. A member may never have been made. Each ion has the lowest form that any start reached. Other isomers weren't searched for, and may lie lower. Thresholds of attachment aren't checked against measurements."], "members": [{"member": "e⁻ + MoH → Mo⁻ + H", "ωB97M-V": 1.75, "PBE0-D3(BJ)": 1.91, "r²SCAN-D4": 1.98, "B2GP-PLYP-D3(BJ)": 1.75, "CCSD(T)": 1.62}, {"member": "e⁻ + Mo(EtCp)2H → Mo(EtCp)2⁻ + H", "ωB97M-V": 2.17, "PBE0-D3(BJ)": 2.08, "r²SCAN-D4": 2.14, "B2GP-PLYP-D3(BJ)": 1.93}], "agreement": {"margin": 0.05, "all methods": {"on_each_member's_sign": {"agree": 2, "disagree": 0}, "on_each_pair's_order": {"agree": 1, "disagree": 0}}, "PBE0-D3(BJ) against ωB97M-V": {"on_each_member's_sign": {"agree": 2, "disagree": 0}, "on_each_pair's_order": {"agree": 1, "disagree": 0}, "mean_difference": 0.035, "mean_absolute_difference_as_percent_of_the_mean_size": 6.4, "mean_absolute_difference_in_changes_between_members_as_percent_of_their_mean_size": 59.5}, "r²SCAN-D4 against ωB97M-V": {"on_each_member's_sign": {"agree": 2, "disagree": 0}, "on_each_pair's_order": {"agree": 1, "disagree": 0}, "mean_difference": 0.1, "mean_absolute_difference_as_percent_of_the_mean_size": 6.6, "mean_absolute_difference_in_changes_between_members_as_percent_of_their_mean_size": 61.9}, "B2GP-PLYP-D3(BJ) against ωB97M-V": {"on_each_member's_sign": {"agree": 2, "disagree": 0}, "on_each_pair's_order": {"agree": 1, "disagree": 0}, "mean_difference": -0.12, "mean_absolute_difference_as_percent_of_the_mean_size": 6.1, "mean_absolute_difference_in_changes_between_members_as_percent_of_their_mean_size": 57.1}}}]}